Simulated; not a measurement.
{"formula": "La4SbTe3", "space_group": "Cmmm", "property": "relaxed structure and formation energy", "method": {"name": "r²SCAN+rVV10", "program": "dft"}, "notes": ["A learned potential took the relaxation's first steps, and DFT finished it. No distortion of lower symmetry was looked for, except any that an order of spins or orbitals brings, so the crystal may be unstable against one.", "The values with spin–orbit coupling rest on a further run, with no atom moved. All the others leave it out.", "The hull is built from a list of measured and predicted phases of these elements, in the same method. Most of those were relaxed by a learned potential and then loosely by DFT, which in a few left the potential's cell as it was.", "The states at the Fermi level are averaged over about 0.1 eV.", "A label such as La1 counts that element's sites, in the structure's order.", "The formation energy is relative to double hcp La, rhombohedral Sb and trigonal Te."], "structure": {"cell": {"a": 9.162, "b": 12.958, "c": 4.582}, "sites": [["La", "4g", 0.2555, 0, 0], ["La", "4j", 0, 0.253, 0.5], ["Sb", "2c", 0.5, 0, 0.5], ["Te", "2d", 0, 0, 0.5], ["Te", "4e", 0.25, 0.25, 0]], "relaxed_in": "r²SCAN+rVV10", "before_relaxation": {"source": "a calculated one from the Alexandria database", "space_group": "Cmmm", "cell": {"a": 9.206, "b": 12.986, "c": 4.587}, "sites": [["La", "4g", 0.2554, 0, 0], ["La", "4j", 0, 0.2529, 0.5], ["Sb", "2c", 0.5, 0, 0.5], ["Te", "2d", 0, 0, 0.5], ["Te", "4e", 0.25, 0.25, 0]]}}, "values": {"formation_energy_eV_per_atom": -1.788, "energy_above_hull_meV_per_atom": 0, "cohesive_energy_eV_per_atom": 5.19, "band_gap_eV": 0.0, "states_at_fermi_level_per_eV_per_atom": 0.54, "unenhanced_sommerfeld_coefficient_mJ_per_K2_per_mol_of_atoms": 1.27, "density_g_per_cm3": 6.47, "volume_Å3_per_atom": 34.0, "magnetic_order": "none", "formation_energy_with_spin_orbit_eV_per_atom": -1.784, "band_gap_with_spin_orbit_eV": 0.0, "states_at_fermi_level_with_spin_orbit_per_eV_per_atom": 0.54, "dimensions_of_bonding": 3, "is_polar": false, "nearest_neighbours_Å": {"La–Sb": 3.2, "La–Te": 3.24}, "neighbours": {"La1": "2 Sb at 3.20 Å and 4 Te (2 at 3.24 and 2 at 3.28 Å)", "La2": "1 Sb at 3.20 Å and 5 Te (4 at 3.24 and 1 at 3.28 Å)", "Sb": "6 La at 3.20 Å [octahedron]", "Te1": "6 La at 3.28 Å", "Te2": "6 La at 3.24 Å"}, "lowest_mixture_of_other_formulas": [{"formula": "La3SbTe2", "space_group": "Immm", "share_of_atoms": 0.5, "formation_energy_eV_per_atom": -1.768, "structure_is_from": "Alexandria"}, {"formula": "La6SbTe5", "space_group": "C2/m", "share_of_atoms": 0.5, "formation_energy_eV_per_atom": -1.808, "structure_is_from": "Alexandria"}], "energy_above_that_mixture_meV_per_atom": 0}, "notes_on_the_results": {"notes": ["Through its 4 Te, La1 shares edges with 5 La, and corners with 10 La (La–Te–La 89 to 180°). Through its 5 Te, La2 shares edges with 8 La, and corners with 9 La (La–Te–La 89 to 180°). That count leaves out Sb.", "Another structure of this formula, one from Alexandria in space group I4/mmm, lies 1 meV per atom above the crystal, which counts as a tie, and has nearly the same volume.", "No lower state came from starting with parallel or opposed spins."], "on_the_method": {"known_error": "On compounds with a large volume per atom in our tests, it missed measured formation enthalpies by 0.06 eV per atom and volumes by 1.7% on average. Its competing phases and elements may have used any of our builds. Put on one zero, their energies agreed within 0.13 meV per atom in nine of ten, but about one magnetic run in fifty ended in another state."}}, "run_times": {"relaxation_and_ground_state": ["The learned potential PET-MAD, first guess at the structure, which DFT may not use (8 atoms): 16 s on 4 vCPUs (AMD EPYC).", "r²SCAN+rVV10 single point, 7 runs (8 atoms): from 11 s (120 k-points, light settings) to 23 s (32 k-points, spin-polarised) on 4 vCPUs (AMD EPYC), summing to 1.9 min.", "r²SCAN+rVV10 single point, 5 runs: from 7 s (16 atoms, 60 k-points, spin-polarised, light settings) to 30 s (8 atoms, 120 k-points, spin-polarised, light settings) on 16 vCPUs, summing to 70 s.", "r²SCAN+rVV10 relaxation (8 atoms, 128 k-points, 4 steps): 11 s on 16 vCPUs (AMD EPYC).", "r²SCAN+rVV10 single point with band energies (8 atoms, 180 k-points, bands at 150 k-points): 14 s on 16 vCPUs (AMD EPYC).", "r²SCAN+rVV10 single point with density of states (8 atoms, 105 k-points, 840-point k-mesh for the density of states): 13 s on 16 vCPUs (AMD EPYC).", "r²SCAN+rVV10+SOC single point with density of states (8 atoms, 105 k-points, 840-point k-mesh for the density of states): 41 s on 16 vCPUs (Intel Xeon).", "Together these used 49 vCPU-minutes."]}}